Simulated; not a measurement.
{"formula": "TiVBr6", "space_group": "P-31m", "property": "relaxed structure and formation energy", "method": {"name": "r²SCAN+U+rVV10 (U = 1.4 eV on Ti and 1 eV on V)", "program": "dft", "known_error": "On oxides and halides with a U in our tests, it missed measured formation enthalpies by 0.03 eV per atom and volumes by 2% on average. Its competing phases and elements may have used any of our builds. Put on one zero, their energies agreed within 0.13 meV per atom in nine of ten, but about one magnetic run in fifty ended in another state."}, "notes": ["The hull is built from a list of measured and predicted phases of these elements, in the same method. Most of those were relaxed by a learned potential and then loosely by DFT, which in a few left the potential's cell as it was.", "The energies of the metals with a U, and of O₂, F₂ and Cl₂, each have a shift that is fitted to measured formation enthalpies.", "The formation energy is relative to Ti's fitted energy, V's fitted energy and solid Br₂.", "Our list of phases has no other structure of this formula, so none was compared.", "Its gap is called direct or indirect in the zone of the magnetic cell, which is twice as large as the crystal's primitive cell and folds its bands.", "In our tests on five chlorides and bromides, the gap in r²SCAN with a U was up to 1.5 eV too narrow.", "r²SCAN+U+rVV10 can choose the wrong magnetic order, or give one to a crystal that really has none."], "caution": "Some of these results are doubtful; see the notes after them.", "structure": {"cell": {"a": 6.516, "c": 6.189}, "sites": [["Ti", "1a", 0, 0, 0], ["V", "1b", 0, 0, 0.5], ["Br", "6k", 0.3127, 0, 0.2418]], "relaxed_in": "r²SCAN+U+rVV10 (U = 1.4 eV on Ti and 1 eV on V)", "before_relaxation": {"source": "a calculated one from the Open Quantum Materials Database", "space_group": "P-31m", "cell": {"a": 6.696, "c": 6.061}, "sites": [["Ti", "1a", 0, 0, 0], ["V", "1b", 0, 0, 0.5], ["Br", "6k", 0.3045, 0, 0.2491]]}}, "values": {"formation_energy_eV_per_atom": -1.22, "energy_above_hull_meV_per_atom": 20, "band_gap_eV": 0.97, "gap_is_direct": false, "least_direct_gap_eV": 0.99, "density_g_per_cm3": 4.22, "volume_Å3_per_atom": 28.44, "magnetic_order": "antiferromagnetic", "kind_of_order_is_decided_in_this_method": true, "net_moment_μB_per_formula_unit": 0.0, "dimensions_of_bonding": 1, "is_polar": false, "nearest_neighbours_Å": {"Ti–Br": 2.53, "V–Br": 2.59}, "neighbours": {"Ti": "6 Br at 2.53 Å and 2 V at 3.09 Å [TiBr₆ octahedron]", "V": "6 Br at 2.59 Å and 2 Ti at 3.09 Å [VBr₆ octahedron, angles 86 to 94°]", "Br": "1 Ti at 2.53 Å and 1 V at 2.59 Å (Ti–Br–V 74°)"}, "lowest_mixture_of_other_formulas": [{"formula": "TiBr3", "space_group": "P-1", "share_of_atoms": 0.5, "formation_energy_eV_per_atom": -1.432, "structure_is_from": "the Materials Project"}, {"formula": "VBr3", "space_group": "P-1", "share_of_atoms": 0.5, "formation_energy_eV_per_atom": -1.048, "structure_is_by_analogy": true}], "energy_above_that_mixture_meV_per_atom": 20}, "notes_on_the_results": {"notes": ["DFT reaches this structure both by itself and after a learned potential has taken the relaxation's first steps. No distortion of lower symmetry was looked for, except any that an order of spins or orbitals brings, so the crystal may be unstable against one.", "Through its 6 Br, Ti shares faces with 2 V. Through its 6 Br, V shares faces with 2 Ti.", "The strongest bonds, judged by their lengths, form chains, and the shortest contact between those is Br–Br at 3.86 Å.", "Occupations of the d shells' natural orbitals, out of 1 for each spin, with U = 1.4 eV on Ti and 1 eV on V: Ti, 0.35 × 2, 0.25, 0.15 × 2 in both spins; V, majority 0.99 × 2, 0.77, 0.22 × 2 and minority 0.17 × 2, 0.06, 0.04 × 2.", "The electrons with a U may settle in several states, and this is the lowest that a search found in this cell."]}, "run_times": {"relaxation_and_ground_state": ["The learned potential PET-OMat, first guess at the structure, which DFT may not use (8 atoms): 9 s on 4 vCPUs (AMD EPYC).", "r²SCAN+U+rVV10 single point, 9 runs (spin-polarised): from 10 s (8 atoms, 4×4×4 k-mesh, light settings) to 43 s (16 atoms, 32 k-points, light settings) on 4 vCPUs (Intel Xeon), summing to 3.1 min.", "r²SCAN+U+rVV10 single point, 2 runs (16 atoms, 32 k-points, spin-polarised, light settings): 14 to 15 s each on 16 vCPUs (Intel Xeon).", "r²SCAN+U+rVV10 search for the lowest filling of the orbitals, 2 runs (8 atoms, 12 k-points, spin-polarised, light settings): 34 to 72 s each on 4 vCPUs (Intel Xeon).", "r²SCAN+U+rVV10 search for the lowest filling of the orbitals (16 atoms, 12 k-points, spin-polarised, light settings): 24 s on 16 vCPUs (AMD EPYC).", "r²SCAN+U+rVV10 relaxation, 8 runs (spin-polarised): from 5 s (8 atoms, 4×4×4 k-mesh, 5 steps) to 2.2 min (16 atoms, 108 k-points, 6 steps) on 16 vCPUs, summing to 5.5 min.", "r²SCAN+U+rVV10 single point (8 atoms, 4×4×4 k-mesh, light settings): 20 s on 4 vCPUs (Intel Xeon).", "r²SCAN+U+rVV10 single point, 2 runs (16 atoms, 18 k-points, spin-polarised, light settings): 13 to 18 s each on 16 vCPUs (AMD EPYC).", "r²SCAN+U+rVV10 relaxation (16 atoms, 45 k-points, spin-polarised, 5 steps): 11 min on 16 vCPUs (Intel Xeon).", "r²SCAN+U+rVV10 relaxation (16 atoms, 96 k-points, spin-polarised, 2 steps): 2.5 min on 32 vCPUs (Intel Xeon).", "r²SCAN+U+rVV10 single point with band energies, 2 runs (16 atoms, 96 k-points, spin-polarised): 17 s (bands at 78 k-points) and 40 s (bands at 51 k-points) on 16 vCPUs.", "Together these used 6.7 vCPU-hours."]}}